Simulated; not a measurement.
{"formula": "HfS2", "space_group": "P-3m1", "property": "point defect", "of": {"defect": "W on Hf's site"}, "method": {"name": "DD-RSH-CAM supercell at one k-point, with the atoms relaxed from where r²SCAN+rVV10 left them after a search in PBEsol, and corrected for its size, with r²SCAN+rVV10's changes of energy in a larger supercell of 108 atoms", "program": "VASP 6.6.1, with our DFT code for the band gap and the permittivities, and pydefect 0.10.1 for the correction", "known_error": "Only four levels of V to Ni in semiconductors were checked, which were 0.5 eV from measured ones on average and up to 1.2; those tests had no larger supercell, no relaxation in the hybrid and no 4d or 5d guest. This method failed a later check on impurities of many sorts, though it would have passed without the cases in Ge. It missed 6 of 24 measured levels, and we allowed at most a fifth. With each missed one put at a band edge, it was off by 19% of the gap on average, and a guess of mid-gap by 28%. That leaves out 82 more, which it hadn't settled or hadn't been run for. Of the 17 in hosts other than Ge it missed 3, and was off by 14%, against that guess's 25%."}, "notes": ["Charges from +2 to −2 were calculated, in a supercell of 54 atoms whose images lie 10.9 Å apart. There, at one mean-value k-point, away from Γ, VASP relaxed 21 defect structures with PBEsol, and then, with r²SCAN+rVV10, the best at each charge that the defect held. A relaxation stops, often at its first step in the second functional, once it is predicted to gain under 4 meV more in the first or 8 meV in the second, and that gain is counted. One that runs out of steps may have up to 50 meV left. The size correction (after Kumagai and Oba) uses a static permittivity of 5 to 36 by axis.", "Where W has a partly filled d or f shell, its levels are less sure, since its starting structures and spins come from semilocal functionals, and a hybrid too can misplace such a shell.", "Each charge's spin was chosen at a k-point that splits degenerate levels, and in PBEsol unless another came close there, so a higher one may be the true one. Only the nearest neighbours are listed, so longer bonds may be left out.", "Spin–orbit coupling is left out, though it is strong in the 5d shell of W, so any level or spin that involves that shell is less sure.", "The remaining notes are on the crystal's structure and ground state.", "The gap in r²SCAN+rVV10 is typically 20 to 30% too narrow, by our tests."], "caution": "The crystal's structure or ground state is in some doubt; see the notes after the results.", "structure": {"cell": {"a": 3.63, "c": 5.88}, "sites": [["Hf", "1a", 0, 0, 0], ["S", "2d", "1/3", "2/3", 0.2445]], "relaxed_in": "r²SCAN+rVV10", "starting_structure": "a calculated one from the Materials Project"}, "values": {"host_band_gap_eV": 2.11, "stable_charges": [2, 1, 0, -1], "transition_levels": [{"charges": "+2/+1", "above_valence_band_eV": 0.4, "below_conduction_band_eV": 1.71}, {"charges": "+1/0", "above_valence_band_eV": 0.73, "below_conduction_band_eV": 1.37}, {"charges": "0/-1", "above_valence_band_eV": 1.1, "below_conduction_band_eV": 1.0}], "capture_of_a_carrier": {"charge_before": -1, "captures": "hole", "zero_phonon_line_eV": 1.1, "relaxation_energy_eV": 0.41, "mean_phonon_energy_meV": 34, "huang_rhys_factor": 12.1, "classical_barrier_to_nonradiative_capture_eV": 0.29, "emission_peak_if_radiative_eV": 0.69, "emission_width_at_300_K_eV": 0.37}}, "ground_state": {"method": "r²SCAN+rVV10", "program": "our DFT code", "energy_above_hull_meV_per_atom": 0, "magnetic_order": "none"}, "notes_on_the_results": {"notes": ["VASP then relaxed the perfect cell and five of the defect's structures in DD-RSH-CAM, on the same lattice but without dispersion forces. The perfect cell's atoms moved by up to 0.01 Å, which gained 0.04 eV, and the defect's structures were given the same moves beforehand. The valence-band top is the perfect cell's highest level, moved by r²SCAN's step from its k-point to the true top. The gap of 2.11 eV is DD-RSH-CAM's by our DFT code on r²SCAN's structure, plus the 0.03 eV by which relaxing widened it at the cell's k-point. These values leave out spin–orbit coupling, which hardly changes the ground state's gap. DD-RSH-CAM's share of exact exchange falls from 100% at short range to 13% at long range, which is the inverse of the crystal's electronic permittivity, and is half way between at 0.4 Å. Where a band edge is made of d levels whose shell isn't full, DD-RSH-CAM's gap can be far too wide: by 1 to 3 eV in the monoxides from MnO to NiO (Liu et al., 2020, J. Phys.: Condens. Matter 32, 015502). In our tests it is 0.7 eV too wide in TiO₂, whose shell is empty, and in LiCoO₂, whose cobalt has no moment, it is 6.5 eV where HSE06 gives 4.2.", "With r²SCAN+rVV10, VASP also relaxed the states that are stable or nearly so in a larger supercell, of 108 atoms whose images lie 13.9 Å apart, and corrected them likewise. That changed their energies by −0.20 eV at +2, −0.02 eV at +1, +0.09 eV at 0 and −0.09 eV at −1. DD-RSH-CAM wasn't run in that cell, and its energies at those charges are given the same changes. A still larger cell might move a level by up to as much again, either way.", "As the Fermi level rises through the gap, the defect's charge goes from +2 to +1, then 0, then −1. (+2/+1) lies 0.40 eV above the valence-band top and 1.71 eV below the conduction-band bottom. (+1/0) lies 0.73 eV above the valence-band top and 1.37 eV below the conduction-band bottom. (0/−1) lies 1.10 eV above the valence-band top and 1.00 eV below the conduction-band bottom.", "Counting from the valence-band top, the study from r²SCAN+rVV10's energies, in HSE06's gap of 1.9 eV, has (+2/+1) at 0.54 eV; (+1/0) at 0.82 eV; (0/−1) at 1.13 eV. That puts (+2/+1) 1.32 eV, (+1/0) 1.03 eV and (0/−1) 0.73 eV below HSE06's conduction-band bottom.", "At a charge of +2, it has 6 S at 2.25 to 2.59 Å, where Hf had 6 S at 2.53 Å, and lies 0.4 Å off the site. At a charge of +1, with one unpaired electron and 83% of the atoms' spin on one W, it has 6 S at 2.28 to 2.53 Å, where Hf had 6 S at 2.53 Å. At a charge of 0, with two unpaired electrons and 88% of the atoms' spin on one W, it has 6 S at 2.44 to 2.49 Å, where Hf had 6 S at 2.53 Å. At a charge of −1, with three unpaired electrons and 89% of the atoms' spin on one W, it has 6 S at 2.50 Å, where Hf had 6 S at 2.53 Å.", "The defect's own relaxation in DD-RSH-CAM gained 0.05 eV at +2, 0.03 eV at +1, 0.01 eV at 0, 0.01 eV at −1 and 0.16 eV at −2.", "At a charge of −1 the defect can capture a hole from the valence-band top, which frees 1.10 eV. The atoms then move, by 1.9 amu^½ Å in mass-weighted distance, and give 0.41 eV to phonons, so the emission peaks at 0.69 eV. Of that relaxation, 0.22 eV is the correction for the cell's size, mostly for the ions' polarisation beyond it. The motion and its forces are only those within the cell. By the forces that set off that motion, the phonons' mean energy is 34 meV, and so the Huang–Rhys factor is 12. That makes the band 0.28 eV wide at half its height in the cold, and 0.37 eV at 300 K. The two states' parabolas cross 0.29 eV up, which is the classical barrier to capture without light. Any error in DD-RSH-CAM's gap passes into these energies. Stiff modes rule the phonons' mean energy, so the Huang–Rhys factor is a lower bound. This isn't the light of a transition within W's own d or f shells, which wasn't calculated. This hybrid's light wasn't checked against measurement.", "The functionals r²SCAN+rVV10, HSE06 and DD-RSH-CAM agree that this defect can turn positive (a donor level) or negative (an acceptor level), and that it is stable at a charge of +2, +1, 0 and −1. A level counts here however deep it is, and needn't dope the crystal. Of the levels that can be compared, (+2/+1) differs most: r²SCAN+rVV10, HSE06 and DD-RSH-CAM put it 29%, 19% and 19% of the way up their gaps, and differ by 10% of the gap. These results aren't independent: each hybrid starts from r²SCAN+rVV10's structures and spins and tries no other charge, and r²SCAN+rVV10 takes HSE06's band edges.", "The remaining notes are on the crystal's structure and ground state.", "Only estimates put some other structures of this formula higher, so one may still be lower. They rest on stored DFT results in our DFT code's r²SCAN, shifted by a fit to the scale of our DFT code's r²SCAN+rVV10. Only the shift depends on structures that a learned potential relaxed."]}, "run_times": {"this_property": ["Our DFT code, r²SCAN DFPT permittivity and Born charges with their ground state (3 atoms, 288 k-points, further k-points of its own for the field's response): 14 s on 4 vCPUs (AMD EPYC).", "Our DFT code, RPA@r²SCAN dielectric matrix at one q-point with its ground state (3 atoms, 9 k-points, 602 empty bands, 150 eV screening cutoff): 4 s on 4 vCPUs (AMD EPYC).", "Our DFT code, DD-RSH-CAM single point (3 atoms, 288 k-points): 17 s on 16 vCPUs (AMD EPYC).", "Our DFT code, DD-RSH-CAM's screened stand-in single point with band energies (3 atoms, 288 k-points, bands at 5 k-points): 41 s on 16 vCPUs (AMD EPYC).", "Our DFT code, r²SCAN single point, 2 runs (3 atoms): 3 s (196 k-points) and 5 s (700 k-points) on 4 vCPUs (AMD EPYC).", "Our DFT code, r²SCAN single point with band energies, 3 runs (3 atoms): from 4 s (320 k-points, bands at 4 k-points) to 6 s (196 k-points, bands at 119 k-points) on 4 vCPUs (AMD EPYC), summing to 15 s.", "Our DFT code, HSE06 single point with band energies (3 atoms, 288 k-points, bands at 4 k-points): 27 s on 16 vCPUs (AMD EPYC).", "Our DFT code, r²SCAN DFPT Γ-point phonons, permittivity and Born charges with their ground state (3 atoms, 288 k-points, further k-points of its own for the field's response): 22 s on 4 vCPUs (AMD EPYC).", "pydefect, finite-size charge corrections, 27 runs: 2 to 3 s each on 4 vCPUs, summing to 61 s.", "Its runs, timed or not, include those on the perfect crystal, and the semilocal search for the defect's structures."]}}